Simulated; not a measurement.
{"formula": "Mg3Hf2NbN6", "space_group": "C2/m", "property": "optical response and colour of a metal", "method": {"name": "r²SCAN", "program": "dft", "known_error": "In our tests on 21 metals, its reflectance near 633 nm missed the measured one by 4 percentage points in the median, but by 19 to 28 in copper, TiN and AuAl₂, and in an earlier test by 38 in VN."}, "notes": ["The spectrum is that of independent particles, without local fields or spin–orbit coupling. The free electrons' damping isn't calculated, but taken as 0.1 eV. The transitions between bands are smeared by 0.1 eV, and their lifetimes, which would smooth peaks and dips, are left out.", "A reflectance is a flat surface's at normal incidence, and the colour is that of its mirror reflection in daylight. They and ε are means over polarisations. The film is free-standing and has that mean ε, and the sunlight is AM1.5G. The sphere is far smaller than the wavelength, and a value for a range is a mean over photon energy.", "The lowest plasmon is taken as the first energy at which ε₁ rises through zero with an ε₂ under 2, or under 5 if that zero is sharp. The strongest peak of energy loss can lie far higher."], "values": {"unscreened_plasma_energy_of_free_electrons_eV": 3.14, "least_unscreened_plasma_energy_over_polarisations_eV": 2.27, "polarisation_of_plasmon_and_onset": "in the direction in which the crystal conducts best", "lowest_plasmon_eV": 1.4, "interband_onset_eV": null, "width_of_clear_window_above_plasmon_eV": 1.3, "reflectance_percent": {"450 nm": 30, "550 nm": 21, "633 nm": 17, "650 nm": 16}, "permittivity_at_633_nm": {"ε1": 5.6, "ε2": 0.57}, "interband_ε2": {"0.5 eV": 2.8, "0.75 eV": 0.62, "1 eV": 0.29, "1.25 eV": 1.5, "1.5 eV": 0.91, "2 eV": 0.44, "3 eV": 6.7, "5 eV": 4.5}, "colour_CIELAB": {"L*": 52, "a*": 1, "b*": -15, "C*": 15}, "sunlight_absorbed_by_an_opaque_piece_percent": 70, "daylight_through_a_10_nm_film_percent": 84, "width_of_hyperbolic_range_eV": 0.33, "absorption_of_a_small_sphere_in_water_um2_per_um3": {"400 to 700 nm": 2.4, "700 to 1350 nm": 12}, "mean_interband_ε2_from_800_to_2500_nm": 0.99}, "structure": {"cell": {"a": 13.67, "b": 3.136, "c": 6.282, "beta": 103.09}, "sites": [["Mg", "2a", 0, 0, 0], ["Mg", "4i", 0.3344, 0, 0.6684], ["Hf", "4i", 0.3345, 0, 0.1676], ["Nb", "2c", 0, 0, 0.5], ["N", "4i", 0.1617, 0, 0.5843], ["N", "4i", 0.1685, 0, 0.0768], ["N", "4i", 0.4988, 0, 0.2579]], "relaxed_in": "r²SCAN", "starting_structure": "a calculated one from the Alexandria database"}, "ground_state": {"method": "r²SCAN", "program": "dft", "energy_above_hull_meV_per_atom": 56, "magnetic_order": "none"}, "notes_on_the_results": {"notes": ["The free electrons' plasma energy is 3.14 eV (4.0 along b, 2.9 at 47° from a and 2.3 at 34° from c). The plasmon is given for light polarised in the direction in which the crystal conducts best. With the transitions between bands, the lowest plasmon lies at 1.40 eV, where that polarisation's ε₁ rises through zero and ε₂, with the free electrons' part, is 0.73.", "Up to 8 eV, the mean ε₂ of the transitions between bands has local peaks of 1.5 at 1.3 eV and 11 at 3.3 eV. For light polarised in the direction in which the crystal conducts best, the ε₂ of the transitions between bands is already over 1 at 0.3 eV, the lowest energy that is looked at, so no onset is given. But it falls under 1 higher up. Counting only energies below 5 eV, it stays there longest from 0.60 eV, and that stretch ends at 2.69 eV. It stays under 1 from the plasmon up to 2.69 eV, which is a clear window of 1.30 eV.", "At 633 nm, depending on the polarisation, the reflectance runs from 14 to 19%, a contrast of 6 points by the unrounded values.", "Between 0.5 and 5 eV, a small sphere of it in water absorbs with its most prominent peak at 1.19 eV, where its cross-section for each volume is 44 μm² per μm³ and ε is −3.4 + 1.1i for the polarisation that absorbs most. The sphere's plasmon needs ε₁ near −3.5 and a small ε₂.", "From 1.01 eV to 1.34 eV the crystal is hyperbolic: ε₁ is negative for one polarisation and positive for another, and in both larger in size than ε₂. The loss matters least at 1.24 eV, where ε is −2.4 + 0.95i along b and 4.2 + 1.7i nearly perpendicular to the ab plane. Its lower end is set by the positive ε₁, and just beyond it ε is 0.72 + 0.75i at 7° from c. Its upper end is set by the negative ε₁, and just beyond it ε is −0.66 + 0.78i along b.", "The remaining notes are on the crystal's structure and ground state.", "The ground state's Fermi level lies about 1.1 eV above a gap of about 0.8 eV, with 1 electron between them for every 12 atoms."]}, "run_times": {"this_property": ["r²SCAN single point with independent-particle optics (12 atoms, 540 k-points, 270-point k-mesh for the optics, 123 bands, k·p interpolation between the k-points): 38 s on 16 vCPUs (AMD EPYC)."]}}